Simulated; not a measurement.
{"formula": "Y6WO12", "space_group": "R-3", "property": "point defect", "of": {"defect": "interstitial H"}, "method": {"name": "r²SCAN supercell at one k-point, searched from several starting structures in PBEsol, corrected for its size, and set against HSE06's band edges", "program": "VASP 6.6.1, with our DFT code for the band edges and the permittivity, and pydefect 0.10.1 for the correction", "known_error": "Hydrogen's levels were 0.07 eV from measured ones on average in eight semiconductors, though in wide gaps it came out deep where a shallow state is also seen; formation energies were 0.5 eV off for Schottky and Frenkel pairs, nearly all in halides, and a like calculation of neutral oxygen vacancies was 0.8 eV off."}, "notes": ["Charges from +1 to −3 were calculated, in a supercell of 76 atoms whose images lie 9.8 Å apart. There, at one mean-value k-point, away from Γ, VASP relaxed 17 defect structures with PBEsol, and then, with r²SCAN, the best at each charge that the defect held. A relaxation stops, often at its first step in the second functional, once it is predicted to gain under 4 meV more in the first or 8 meV in the second, and that gain is counted. One that runs out of steps may have up to 50 meV left. The size correction (after Kumagai and Oba) uses a static permittivity of 17 to 25 by axis.", "Only its likeliest places were calculated, so a lower one may have been missed. Only the nearest neighbours are listed, so longer bonds may be left out. In such a compound of W, HSE06's gap may be too wide as well as too narrow, and the levels' depths err with it. The edges' error also passes into the formation energies of charged states, and of those with a shallow or localised carrier.", "The remaining notes are on the crystal's structure and ground state.", "In a wide-gap oxide of Ti, V, Nb, Ta, Mo or W, the gap in r²SCAN is typically 0 to 15% below the measured edge of absorption, by our tests."], "structure": {"cell": {"a": 9.762, "c": 9.324}, "sites": [["Y", "18f", 0.0419, 0.2545, 0.6439], ["W", "3a", 0, 0, 0], ["O", "18f", 0.0318, 0.2234, 0.4002], ["O", "18f", 0.0374, 0.1824, 0.8878]], "relaxed_in": "r²SCAN", "starting_structure": "a measured one from the Crystallography Open Database"}, "values": {"host_band_gap_eV": 4.53, "stable_charges": [1, -1], "transition_levels": [{"charges": "+1/-1", "above_valence_band_eV": 3.54, "below_conduction_band_eV": 1.0}], "formation_energy_with_fermi_level_at_valence_band_top_eV": {"+1": -1.84, "0": 1.89, "-1": 5.24}, "formation_energy_with_fermi_level_in_mid_gap_eV": 0.43, "growth_for_these_energies": {"favours_the_defect": "most", "chemical_potentials_from_elements_at_0_K_eV": {"H": -0.71}, "in_equilibrium_with": ["H₂ gas at 1000 K and 1 bar"]}, "capture_of_a_carrier": {"charge_before": -1, "captures": "hole", "zero_phonon_line_eV": 3.35, "relaxation_energy_eV": 2.54, "mean_phonon_energy_meV": null, "huang_rhys_factor": null, "classical_barrier_to_nonradiative_capture_eV": null, "emission_peak_if_radiative_eV": null, "emission_width_at_300_K_eV": null}}, "ground_state": {"method": "r²SCAN", "program": "our DFT code", "energy_above_hull_meV_per_atom": 0, "magnetic_order": "none"}, "notes_on_the_results": {"notes": ["Aligned by the mean electrostatic potential, HSE06's valence-band top lies 0.75 eV below r²SCAN's, and its conduction-band bottom 0.39 eV above r²SCAN's, whose gap is 3.39 eV with the supercell's settings. These values leave out spin–orbit coupling, which narrows the ground state's gap by 0.09 eV. Unless it is said below, a deep level stays put while those edges move, so its depth changes by that edge's shift.", "The level (+1/−1) takes more than one electron at once (negative U), and there the charge 0 lies 0.19 eV higher.", "At a charge of +1, it has 1 O at 0.98 Å. At a charge of −1, it has 3 Y at 2.11 Å and 3 O at 2.40 Å.", "At a charge of −1 the defect can capture a hole from the valence-band top, which frees 3.35 eV. The atoms then rearrange, by 8.0 amu^½ Å in mass-weighted distance, and give 2.54 eV to phonons, so the emission peaks at 0.81 eV. Of that relaxation, 0.30 eV is the correction for the cell's size, mostly for the ions' polarisation beyond it. The motion and its forces are only those within the cell. An atom moves by 1.5 Å or more, so that distance is too long if a like site lies nearer. By the forces that set off that motion, the phonons' mean energy is 19 meV, and so the Huang–Rhys factor is 135. That makes the band 0.52 eV wide at half its height in the cold, and 0.87 eV at 300 K. The two states' parabolas cross 0.06 eV up, which is the classical barrier to capture without light. Any error in HSE06's gap passes into these energies. This capture is at the level (0/−1), 3.35 eV above the valence-band top and 1.19 eV below the conduction-band bottom. That isn't among the levels above, since the state at a charge of 0 misses being stable by 0.19 eV where it comes nearest. In that state, with one unpaired electron and 83% of the atoms' spin on one W, it has 1 O at 0.98 Å. One pair of parabolas doesn't describe so long a move, so the phonons' energy, the Huang–Rhys factor and the barrier can't be trusted. By these energies so much of what the capture frees goes to phonons that it would hardly give light, so its peak and width are only for information. The hole is taken from its band's edge, though by this method it first traps itself in this crystal, by 0.74 eV, which would lower the zero-phonon line by as much. In our tests in GaN, this method's emission peaks were 0.15 to 0.9 eV too low.", "H₂ is taken as no richer than at 1000 K and 1 bar, and all else is at 0 K. Steam and hydrogen's other gaseous compounds are counted only as solids at 0 K, so in a crystal that hydrogen reduces easily the true formation energy is higher. With the Fermi level less than 1.84 eV above the valence-band top its energy is below zero, so it would form until it had pushed the Fermi level back."]}, "run_times": {"this_property": ["Our DFT code, r²SCAN single point (19 atoms, 54 k-points): 8 s on 4 vCPUs (Intel Xeon).", "Our DFT code, HSE06 single point with band energies (19 atoms, 3×3×3 k-mesh, bands at 4 k-points): 59 s on 16 vCPUs (AMD EPYC).", "Our DFT code, r²SCAN single point with band energies (19 atoms, 100 k-points, bands at 4 k-points): 12 s on 4 vCPUs (AMD EPYC).", "Our DFT code, r²SCAN DFPT Γ-point phonons, permittivity and Born charges with their ground state (19 atoms, 54 k-points, further k-points of its own for the field's response): 30 s on 16 vCPUs (AMD EPYC).", "pydefect, finite-size charge corrections, 18 runs: 2 to 3 s each on 4 vCPUs (AMD EPYC), summing to 38 s.", "Its runs, timed or not, include those on the perfect crystal, and any on an element, but not those behind its hull of competing phases."]}}